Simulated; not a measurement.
{"subject": "Diffusion of Mg along the coincidence interface of Mo(110) with Si-terminated 3C-SiC(111)", "series": ["Solutes and the host's own atoms diffusing along the coincidence interface of Mo(110) with Si-terminated 3C-SiC(111), in which the moving element changes", "Diffusion of Mg along interfaces of Mo (bcc), in which the liner or cap changes"], "method": "Plane-wave PAW r²SCAN, at a cutoff of 450 eV, with no spin–orbit coupling, zero-point energy, tunnelling or entropy. The periodic cell has 150 sites and one defect, 8.2 Å from its images. Its size is fixed, as are the atoms at its second interface, 13.0 Å away through the Mo and 10.1 Å on the other side. The perfect crystal's cell has 128 sites, and meshes that are about as dense. A learned potential proposed the defect's forms and the hops between them, some of several atoms at once, from 4.5 Å into the Mo, where heights are negative, to 1.0 Å beyond the interface. The guest wasn't tried on the sites of the SiC or inside that, where it may lie lower. An optimiser of ours then relaxed on r²SCAN's forces the forms that might be lowest, and the forms and saddles of the lowest routes, aiming at 0.03 eV/Å, on 5 k-points and with a Gaussian smearing of 0.25 eV. Those runs had no spin. It passed by those of the host's hops that the potential, corrected by the case's DFT results, put about 0.3 eV or more under their route's top. For some lesser hop it found only a path that stays under the route's top, and no saddle. Hops in which atoms pass from site to site in a ring round the cell were left out. Each relaxed hop was traced from end to end, in steps that move no atom by more than about 1 Å, so a short one may have no points but its ends and its top. No frequencies were calculated. Each energy is a single point on 30 k-points, with a search for lower electronic states, extrapolated from a smearing of 0.15 eV. There the program solves a few k-points and interpolates to the rest, and the search's trials take a coarser mesh. The other methods are such single points on r²SCAN's deciding structures, on 30 k-points, scaled to their own volume of Mo: PBEsol (390 eV, lengths × 0.9932) and RPBE (390 eV, lengths × 1.008). Lengths, charges and moments are r²SCAN's. A route is a chain of hops that carries Mg on without end, at least partly along the named direction, and its migration barrier is its highest point over that defect's lowest form. A guest and its vacancy or extra atom travel together, within about half the cell's width, so routes on which they part are left out. Each activation energy counts from the lowest state in its own cell, so where the interface binds the mover it can have a higher one than the crystal and still carry more. An activation energy adds the cost of forming that defect from the lowest state of Mg in the same cell, with the host's atoms taken from or given to the perfect crystal.", "known_errors": "In random cases without a gap, a second search, twice as hard and on another potential, changed the easiest direction's value by 0.03 eV on average (2% of the mean value), and by over 0.1 eV in 4 of 32, and the other direction's by 0.02 eV on average (1% of the mean value), and by over 0.1 eV in 3 of 32. In tests, mostly of metals' grain boundaries, a new search in a cell of about twice the area changed the easiest direction's value by 0.15 eV on average (8% of the mean value), and by over 0.1 eV in 7 of 12, and the other direction's by 0.13 eV on average (6% of the mean value), and by over 0.1 eV in 3 of 11. One ordered boundary or interface at 0 K isn't a real one, which is more disordered and has many routes.", "lab_check": "This sort missed its lab check, of activation energies along wires' interfaces. Differences between liners or caps were off by 0.39 eV, or 128% of their measured size. Real liners and caps are often amorphous, and ours are crystals.", "clean_interface": {"method": "r²SCAN", "surface_cells_of_wire_and_partner": [6, 5], "angle_between_their_shortest_lattice_vectors_deg": 19.5, "wire_strain_percent": 0, "partner_principal_strains_percent": [2.3, 0.2], "wire_thickness_A": 13.0, "partner_thickness_A": 10.2, "wire_atoms_in_a_full_layer": 12, "wire_atoms_added_at_the_interface": -2, "wires_outer_layers": [{"atoms": 10, "spacing_from_the_partners_first_layer_A": 1.9}], "pairs_across_the_interface": {"Mo-C": {"shortest_A": 2.52, "within_2.76_A": {"pairs_per_nm2": 11.9, "mean_A": 2.53}}, "Mo-Si": {"shortest_A": 2.52, "within_3.18_A": {"pairs_per_nm2": 35.6, "mean_A": 2.62}}}, "work_of_separation_J_m2": 4.15, "parted_face": "The faces keep the interface's own arrangement or number of atoms, so they aren't both perfect.", "work_of_adhesion_against_a_perfect_face_J_m2": 3.71, "work_of_parting_one_layer_within_the_wire_J_m2": 5.89, "found_by": "learned potentials' searches over translations and the number of the wire's atoms, with the lowest forms relaxed in r²SCAN. The orientation and termination were chosen, and the interface was kept sharp."}, "doubts": ["Some of these results are doubtful; see the notes after them."], "in_the_perfect_crystal": [{"defect": "Mg on a site", "searched": {"PET-MAD": {"starts": 5, "forms": 1}, "r²SCAN": {"forms": 1}}, "forms": [{"form": "A", "Mg": {"neighbours_A": {"Mo": [2.78, 2.78, 2.78, 2.78, 2.78, 2.78, 2.78, 2.78, 3.12, 3.12, 3.12, 3.12, 3.12, 3.12]}, "next_atom_beyond_those_A": 4.46, "Voronoi_volume_A3": 16.1, "from_the_nearest_Mo_site_A": 0.0, "Bader_charge_e": 1.56}, "over_the_lowest_form_eV": {"r²SCAN": 0.0}}], "lowest_form_over_the_lowest_state_of_Mg_here_eV": {"r²SCAN": 0.0, "PBEsol": 0.0, "RPBE": 0.0}}, {"defect": "Mg in place of Mo, with one Mo vacancy", "searched": {"PET-MAD": {"starts": 25, "forms": 6, "paths": 12}, "r²SCAN": {"forms": 2, "paths": 2}}, "forms": [{"form": "A", "Mg": {"neighbours_A": {"Mo": [2.75, 2.75, 2.75, 2.82, 2.82, 2.82, 2.93, 3.03, 3.03, 3.03, 3.22, 3.22, 3.22]}, "next_atom_beyond_those_A": 4.27, "Voronoi_volume_A3": 18.2, "from_the_nearest_Mo_site_A": 0.19, "Bader_charge_e": 1.55}, "emptiest_Mo_site_before_it_was_emptied": {"neighbours_A": {"Mo": [2.73, 2.73, 2.73, 2.73, 2.73, 2.73, 2.73, 2.73, 3.15, 3.15, 3.15, 3.15, 3.15, 3.15]}, "next_atom_beyond_those_A": 4.46, "Voronoi_volume_A3": 15.6}, "nearest_atom_to_that_site_now_A": 2.54, "Mg_to_that_A": 2.54, "over_the_lowest_form_eV": {"r²SCAN": 0.0}}, {"form": "B", "Mg": {"neighbours_A": {"Mo": [2.78, 2.78, 2.78, 2.78, 2.78, 2.78, 2.78, 2.78, 3.11, 3.11, 3.11, 3.12, 3.13, 3.13]}, "next_atom_beyond_those_A": 4.45, "Voronoi_volume_A3": 16.2, "from_the_nearest_Mo_site_A": 0.01, "Bader_charge_e": 1.56}, "emptiest_Mo_site_before_it_was_emptied": {"neighbours_A": {"Mo": [2.73, 2.73, 2.73, 2.73, 2.73, 2.73, 2.73, 2.73, 3.15, 3.15, 3.15, 3.15, 3.15, 3.15]}, "next_atom_beyond_those_A": 4.46, "Voronoi_volume_A3": 15.6}, "nearest_atom_to_that_site_now_A": 2.68, "Mg_to_that_A": 4.45, "over_the_lowest_form_eV": {"r²SCAN": 0.2}}], "lowest_form_over_the_lowest_state_of_Mg_here_eV": {"r²SCAN": 2.92, "PBEsol": 2.84, "RPBE": 2.62}, "main_hops": [{"hop": 1, "between_forms": ["A", "A"], "atoms_that_move_A": [["Mg", 2.35]], "Mg_at_the_top": {"neighbours_A": {"Mo": [2.71, 2.71, 2.71, 2.71, 2.71, 2.71]}, "next_atom_beyond_those_A": 3.38, "Voronoi_volume_A3": 19.9, "Bader_charge_e": 1.54}, "top_over_its_two_ends_eV": {"r²SCAN": [0.64, 0.64]}, "top_over_the_lowest_form_eV": {"r²SCAN": 0.64}}, {"hop": 2, "between_forms": ["A", "B"], "atoms_that_move_A": [["Mo", 2.66]], "Mo_at_the_top": {"neighbours_A": {"Mo": [2.65, 2.66, 2.66, 2.69, 2.69, 2.7]}, "next_atom_beyond_those_A": 3.14, "Voronoi_volume_A3": 19.2, "Bader_charge_e": 0.04}, "top_over_its_two_ends_eV": {"r²SCAN": [1.4, 1.2]}, "top_over_the_lowest_form_eV": {"r²SCAN": 1.4}}], "lowest_route_in_any_direction": {"hops_in_a_repeat": 7, "repeat_A": 2.74, "highest_hop": 2, "migration_barrier_eV": {"r²SCAN": 1.4, "PBEsol": 1.31, "RPBE": 1.25}}}, {"defect": "Mg as an interstitial, or on a site beside an interstitial Mo atom", "not_calculated": "The learned potential put this defect's forms, and any routes that it found, over 1 eV above another's."}], "at_the_interface": [{"defect": "Mg on a site", "searched": {"PET-MAD": {"starts": 27, "forms": 11}, "r²SCAN": {"forms": 4}}, "forms": [{"form": "A", "Mg": {"height_A": -0.96, "neighbours_A": {"C": [2.52], "Mo": [2.57, 2.93, 3.05, 3.1, 3.17], "Si": [2.62, 2.63, 2.73]}, "next_atom_beyond_those_A": 3.23, "Voronoi_volume_A3": 18.0, "from_the_nearest_Mo_site_A": 0.18, "Bader_charge_e": 1.58}, "over_the_lowest_form_eV": {"r²SCAN": 0.0}}, {"form": "B", "Mg": {"height_A": -0.97, "neighbours_A": {"C": [2.53], "Si": [2.63, 2.67, 2.67], "Mo": [2.7, 2.7]}, "next_atom_beyond_those_A": 3.03, "Voronoi_volume_A3": 17.6, "from_the_nearest_Mo_site_A": 0.03, "Bader_charge_e": 1.58}, "over_the_lowest_form_eV": {"r²SCAN": 0.07}}], "lowest_form_over_the_lowest_state_of_Mg_here_eV": {"r²SCAN": 0.0, "PBEsol": 0.0, "RPBE": 0.0}}, {"defect": "Mg in place of Mo, with one Mo vacancy", "searched": {"PET-MAD": {"starts": 249, "forms": 211, "paths": 639}, "r²SCAN": {"forms": 35, "paths": 31, "further_tops_looked_at": 48}}, "forms": [{"form": "A", "Mg": {"height_A": -1.95, "neighbours_A": {"Mo": [2.98, 2.98, 3.03, 3.09, 3.1, 3.23, 3.3, 3.31, 3.36, 3.38, 3.41, 3.52, 3.71], "Si": [3.23, 3.37, 3.5], "C": [3.53]}, "next_atom_beyond_those_A": 3.76, "Voronoi_volume_A3": 22.6, "from_the_nearest_Mo_site_A": 1.19, "Bader_charge_e": 1.58}, "emptiest_Mo_site_before_it_was_emptied": {"height_A": -3.2, "neighbours_A": {"Mo": [2.45, 2.66, 2.7, 2.72, 2.75, 2.76, 2.78]}, "next_atom_beyond_those_A": 3.09, "Voronoi_volume_A3": 16.3}, "nearest_atom_to_that_site_now_A": 1.29, "Mg_to_that_A": 1.29, "over_the_lowest_form_eV": {"r²SCAN": 0.0}}, {"form": "B", "Mg": {"height_A": -0.93, "neighbours_A": {"C": [2.5], "Mo": [2.59, 2.9, 2.91, 3.02, 3.11, 3.11], "Si": [2.6, 2.62, 2.69]}, "next_atom_beyond_those_A": 3.24, "Voronoi_volume_A3": 17.6, "from_the_nearest_Mo_site_A": 0.18, "Bader_charge_e": 1.57}, "emptiest_Mo_site_before_it_was_emptied": {"height_A": -0.94, "neighbours_A": {"Mo": [2.45, 2.75, 3.0, 3.02, 3.05], "Si": [2.52, 2.62, 2.75], "C": [2.53]}, "next_atom_beyond_those_A": 3.13, "Voronoi_volume_A3": 16.7}, "nearest_atom_to_that_site_now_A": 2.23, "Mg_to_that_A": 3.19, "over_the_lowest_form_eV": {"r²SCAN": 1.21}}, {"form": "C", "Mg": {"height_A": -0.96, "neighbours_A": {"C": [2.52], "Si": [2.65, 2.66, 2.67], "Mo": [2.67, 2.73, 3.0, 3.05, 3.18]}, "next_atom_beyond_those_A": 3.24, "Voronoi_volume_A3": 17.5, "from_the_nearest_Mo_site_A": 0.14, "Bader_charge_e": 1.58}, "emptiest_Mo_site_before_it_was_emptied": {"height_A": -0.94, "neighbours_A": {"Mo": [2.46, 2.75, 2.91, 3.08, 3.08], "C": [2.53], "Si": [2.56, 2.59, 2.7]}, "next_atom_beyond_those_A": 3.13, "Voronoi_volume_A3": 16.5}, "nearest_atom_to_that_site_now_A": 2.22, "Mg_to_that_A": 5.36, "over_the_lowest_form_eV": {"r²SCAN": 1.22}}, {"form": "D", "Mg": {"height_A": -0.95, "neighbours_A": {"C": [2.53], "Si": [2.54, 2.71, 2.74], "Mo": [2.69, 2.77, 2.98, 3.0, 3.01, 3.14]}, "next_atom_beyond_those_A": 3.18, "Voronoi_volume_A3": 17.8, "from_the_nearest_Mo_site_A": 0.22, "Bader_charge_e": 1.57}, "emptiest_Mo_site_before_it_was_emptied": {"height_A": -0.97, "neighbours_A": {"Mo": [2.5, 2.96, 2.99, 3.0, 3.05, 3.09, 3.16, 3.18, 3.19, 3.21], "C": [2.54], "Si": [2.55, 2.62, 2.72]}, "next_atom_beyond_those_A": 3.91, "Voronoi_volume_A3": 16.4}, "nearest_atom_to_that_site_now_A": 2.23, "Mg_to_that_A": 3.07, "over_the_lowest_form_eV": {"r²SCAN": 1.65}}, {"form": "E", "Mg": {"height_A": -1.01, "neighbours_A": {"C": [2.58], "Mo": [2.6, 2.99, 3.0, 3.02, 3.03, 3.13, 3.15, 3.2, 3.22], "Si": [2.6, 2.68, 2.77]}, "next_atom_beyond_those_A": 3.93, "Voronoi_volume_A3": 17.6, "from_the_nearest_Mo_site_A": 0.04, "Bader_charge_e": 1.57}, "emptiest_Mo_site_before_it_was_emptied": {"height_A": -0.95, "neighbours_A": {"C": [2.52], "Si": [2.58, 2.63, 2.64], "Mo": [2.61, 2.63]}, "next_atom_beyond_those_A": 2.96, "Voronoi_volume_A3": 16.7}, "nearest_atom_to_that_site_now_A": 2.5, "Mg_to_that_A": 3.18, "over_the_lowest_form_eV": {"r²SCAN": 1.68}}, {"form": "F", "Mg": {"height_A": -3.09, "neighbours_A": {"Mo": [2.69, 2.76, 2.79, 2.8, 2.84, 2.86, 2.88, 2.97, 3.0, 3.16, 3.18, 3.27]}, "next_atom_beyond_those_A": 4.01, "Voronoi_volume_A3": 18.0, "from_the_nearest_Mo_site_A": 0.07, "Bader_charge_e": 1.52}, "emptiest_Mo_site_before_it_was_emptied": {"height_A": -0.94, "neighbours_A": {"Mo": [2.46, 2.75, 2.91, 3.08, 3.08], "C": [2.53], "Si": [2.56, 2.59, 2.7]}, "next_atom_beyond_those_A": 3.13, "Voronoi_volume_A3": 16.5}, "nearest_atom_to_that_site_now_A": 2.28, "Mg_to_that_A": 2.87, "over_the_lowest_form_eV": {"r²SCAN": 1.85}}, {"form": "G", "Mg": {"height_A": -1.01, "neighbours_A": {"C": [2.54], "Si": [2.65, 2.65, 2.7], "Mo": [2.69, 2.73]}, "next_atom_beyond_those_A": 3.06, "Voronoi_volume_A3": 17.6, "from_the_nearest_Mo_site_A": 0.09, "Bader_charge_e": 1.58}, "emptiest_Mo_site_before_it_was_emptied": {"height_A": -3.17, "neighbours_A": {"Mo": [2.5, 2.71, 2.72, 2.74, 2.75, 2.78, 2.8, 3.02, 3.02, 3.13, 3.16, 3.2, 3.22]}, "next_atom_beyond_those_A": 3.96, "Voronoi_volume_A3": 16.0}, "nearest_atom_to_that_site_now_A": 2.35, "Mg_to_that_A": 3.98, "over_the_lowest_form_eV": {"r²SCAN": 2.88}}], "lowest_form_over_the_lowest_state_of_Mg_here_eV": {"r²SCAN": 0.25, "PBEsol": 0.17, "RPBE": 0.1}, "main_hops": [{"hop": 1, "between_forms": ["D", "E"], "atoms_that_move_A": [["Mg", 3.06]], "Mg_at_the_top": {"height_A": -1.13, "neighbours_A": {"Si": [2.42, 3.02], "Mo": [2.56, 2.78, 2.78, 2.83, 2.94], "C": [3.06]}, "next_atom_beyond_those_A": 3.15, "Voronoi_volume_A3": 19.8, "Bader_charge_e": 1.51}, "top_over_its_two_ends_eV": {"r²SCAN": [0.8, 0.76]}, "top_over_the_lowest_form_eV": {"r²SCAN": 2.44}}, {"hop": 2, "between_forms": ["one that isn't listed", "one that isn't listed"], "atoms_that_move_A": [["Mo", 3.37]], "Mo_at_the_top": {"height_A": -1.26, "neighbours_A": {"Mo": [2.55, 2.57, 2.58, 2.68], "Si": [2.61, 2.86, 3.17], "Mg": [2.97], "C": [3.16]}, "next_atom_beyond_those_A": 3.43, "Voronoi_volume_A3": 18.8, "Bader_charge_e": 0.01}, "top_over_the_lowest_form_eV": {"r²SCAN": 3.13}}, {"hop": 3, "between_forms": ["F", "B"], "atoms_that_move_A": [["Mg", 2.87], ["Mo", 2.69], ["Mo", 2.24]], "Mg_at_the_top": {"height_A": -1.0, "neighbours_A": {"C": [2.53], "Si": [2.58, 2.66, 2.75], "Mo": [2.62, 2.96, 2.97, 2.97, 3.08, 3.15]}, "next_atom_beyond_those_A": 3.21, "Voronoi_volume_A3": 17.6, "Bader_charge_e": 1.57}, "top_over_its_two_ends_eV": {"r²SCAN": [1.36, 2.0]}, "top_over_the_lowest_form_eV": {"r²SCAN": 3.21}}, {"hop": 4, "between_forms": ["one that isn't listed", "E"], "atoms_that_move_A": [["Mo", 3.23]], "Mo_at_the_top": {"height_A": -1.25, "neighbours_A": {"Mo": [2.33], "Si": [2.45]}, "next_atom_beyond_those_A": 2.77, "Voronoi_volume_A3": 19.1, "Bader_charge_e": -0.09}, "top_over_the_lowest_form_eV": {"r²SCAN": 3.21}}, {"hop": 5, "between_forms": ["G", "C"], "atoms_that_move_A": [["Mo", 2.34], ["Mo", 2.17]], "Mo_at_the_top": {"height_A": -3.1, "neighbours_A": {"Mo": [2.48, 2.53, 2.66, 2.7, 2.74, 2.78, 3.05]}, "next_atom_beyond_those_A": 3.23, "Voronoi_volume_A3": 18.2, "Bader_charge_e": 0.1}, "top_over_its_two_ends_eV": {"r²SCAN": [0.38, 2.03]}, "top_over_the_lowest_form_eV": {"r²SCAN": 3.26}}], "lowest_route_along_[-111]": {"hops_in_a_repeat": 11, "repeat_A": {"[-111]": 5.46, "[1-12]": 0.0}, "highest_hop": 3, "migration_barrier_eV": {"r²SCAN": 3.21, "PBEsol": 3.09, "RPBE": 2.96}}, "lowest_route_along_[1-12]": {"hops_in_a_repeat": 15, "repeat_A": {"[-111]": 2.73, "[1-12]": 7.72}, "highest_hop": 5, "migration_barrier_eV": {"r²SCAN": 3.26, "PBEsol": 3.45, "RPBE": 3.13}}}, {"defect": "Mg as an interstitial, or on a site beside an interstitial Mo atom", "searched": {"PET-MAD": {"starts": 269, "forms": 119, "paths": 775}, "r²SCAN": {"forms": 37, "paths": 21, "further_tops_looked_at": 25}}, "forms": [{"form": "A", "Mg": {"height_A": -1.07, "neighbours_A": {"Si": [2.55, 2.69], "Mo": [2.61, 2.7, 2.7, 2.77, 2.87, 2.99, 2.99, 3.03], "C": [2.8]}, "next_atom_beyond_those_A": 3.25, "Voronoi_volume_A3": 16.0, "from_the_nearest_Mo_site_A": 0.83, "Bader_charge_e": 1.54}, "Mo_atom_farthest_off_a_site": {"height_A": -1.39, "neighbours_A": {"Mo": [2.43, 2.51, 2.57, 2.63, 2.95, 2.96], "Si": [2.46], "Mg": [2.7]}, "next_atom_beyond_those_A": 3.18, "Voronoi_volume_A3": 15.4, "from_the_nearest_Mo_site_A": 1.3}, "Mg_to_that_A": 2.7, "host_atoms_well_off_their_sites": 2, "over_the_lowest_form_eV": {"r²SCAN": 0.0}}, {"form": "B", "Mg": {"height_A": -1.09, "neighbours_A": {"Si": [2.49, 2.94, 3.13], "Mo": [2.75, 2.76, 2.79, 2.81, 2.94, 3.01, 3.05, 3.09, 3.24], "C": [2.77]}, "next_atom_beyond_those_A": 3.5, "Voronoi_volume_A3": 16.8, "from_the_nearest_Mo_site_A": 0.73, "Bader_charge_e": 1.57}, "Mo_atom_farthest_off_a_site": {"height_A": -1.26, "neighbours_A": {"Mo": [2.55, 2.56, 2.58, 2.59, 2.76, 3.04, 3.07], "Si": [2.65, 2.87, 3.02], "Mg": [2.94]}, "next_atom_beyond_those_A": 3.31, "Voronoi_volume_A3": 15.4, "from_the_nearest_Mo_site_A": 1.44}, "Mg_to_that_A": 2.94, "host_atoms_well_off_their_sites": 3, "over_the_lowest_form_eV": {"r²SCAN": 0.08}}, {"form": "C", "Mg": {"height_A": -1.12, "neighbours_A": {"Si": [2.6, 2.76], "Mo": [2.73, 2.76, 2.77, 2.78, 2.87, 2.94, 3.04, 3.19], "C": [2.86]}, "next_atom_beyond_those_A": 3.39, "Voronoi_volume_A3": 17.3, "from_the_nearest_Mo_site_A": 0.82, "Bader_charge_e": 1.55}, "Mo_atom_farthest_off_a_site": {"height_A": -1.39, "neighbours_A": {"Si": [2.45], "Mo": [2.49, 2.56, 2.56, 2.67, 2.73, 2.97, 2.97], "Mg": [3.04]}, "next_atom_beyond_those_A": 3.22, "Voronoi_volume_A3": 15.5, "from_the_nearest_Mo_site_A": 1.36}, "Mg_to_that_A": 3.04, "host_atoms_well_off_their_sites": 3, "over_the_lowest_form_eV": {"r²SCAN": 0.12}}, {"form": "D", "Mg": {"height_A": -0.96, "neighbours_A": {"Si": [2.54, 2.65, 2.97], "C": [2.63], "Mo": [2.64, 2.7, 2.77, 2.87, 2.96, 2.99, 3.03, 3.29, 3.33]}, "next_atom_beyond_those_A": 3.75, "Voronoi_volume_A3": 16.2, "from_the_nearest_Mo_site_A": 0.4, "Bader_charge_e": 1.57}, "Mo_atom_farthest_off_a_site": {"height_A": -1.3, "neighbours_A": {"Mo": [2.53, 2.59, 2.59, 2.6, 2.61, 2.93, 3.1], "Si": [2.76, 2.85, 2.89]}, "next_atom_beyond_those_A": 3.34, "Voronoi_volume_A3": 15.3, "from_the_nearest_Mo_site_A": 1.74}, "Mg_to_that_A": 5.06, "host_atoms_well_off_their_sites": 3, "over_the_lowest_form_eV": {"r²SCAN": 0.63}}, {"form": "E", "Mg": {"height_A": -1.09, "neighbours_A": {"Si": [2.57, 2.66], "Mo": [2.65, 2.72, 2.74, 2.8, 2.81, 2.82, 3.06, 3.15], "C": [2.82]}, "next_atom_beyond_those_A": 3.29, "Voronoi_volume_A3": 16.1, "from_the_nearest_Mo_site_A": 0.79, "Bader_charge_e": 1.55}, "Mo_atom_farthest_off_a_site": {"height_A": -1.45, "neighbours_A": {"Mo": [2.38, 2.51, 2.54, 2.54, 2.8], "Si": [2.47], "Mg": [2.65]}, "next_atom_beyond_those_A": 3.06, "Voronoi_volume_A3": 15.0, "from_the_nearest_Mo_site_A": 1.6}, "Mg_to_that_A": 2.65, "host_atoms_well_off_their_sites": 2, "over_the_lowest_form_eV": {"r²SCAN": 1.22}}], "lowest_form_over_the_lowest_state_of_Mg_here_eV": {"r²SCAN": 1.67, "PBEsol": 1.8, "RPBE": 1.59}, "main_hops": [{"hop": 1, "between_forms": ["D", "one that isn't listed"], "atoms_that_move_A": [["Mo", 2.28], ["Mg", 2.16], ["Mo", 1.79], ["Mo", 1.78], ["Mo", 0.98], ["Mo", 0.86]], "Mg_at_the_top": {"height_A": -1.15, "neighbours_A": {"Si": [2.45, 3.0], "Mo": [2.49, 2.56, 2.56, 2.72, 2.8, 2.9], "C": [2.92]}, "next_atom_beyond_those_A": 3.18, "Voronoi_volume_A3": 15.7, "Bader_charge_e": 1.53}, "top_over_the_lowest_form_eV": {"r²SCAN": 1.18}}, {"hop": 2, "between_forms": ["C", "E"], "atoms_that_move_A": [["Mo", 1.91], ["Mg", 1.29], ["Mo", 1.21], ["Mo", 0.88], ["Mo", 0.82]], "Mg_at_the_top": {"height_A": -1.09, "neighbours_A": {"Si": [2.57, 2.66], "Mo": [2.65, 2.72, 2.74, 2.8, 2.81, 2.82, 3.06, 3.15], "C": [2.82]}, "next_atom_beyond_those_A": 3.29, "Voronoi_volume_A3": 16.1, "Bader_charge_e": 1.55}, "top": "Its higher end, as no barrier was found between the two.", "top_over_its_two_ends_eV": {"r²SCAN": [1.1, 0.0]}, "top_over_the_lowest_form_eV": {"r²SCAN": 1.22}}, {"hop": 3, "between_forms": ["D", "E"], "atoms_that_move_A": [["Mo", 0.75]], "Mo_at_the_top": {"height_A": -1.14, "neighbours_A": {"Mo": [2.38, 2.55, 2.57, 2.57], "Si": [2.63, 2.65]}, "next_atom_beyond_those_A": 2.94, "Voronoi_volume_A3": 15.1, "Bader_charge_e": 0.09}, "top": "Its higher end, as no barrier was found between the two.", "top_over_its_two_ends_eV": {"r²SCAN": [0.58, 0.0]}, "top_over_the_lowest_form_eV": {"r²SCAN": 1.22}}], "lowest_route_along_[-111]": {"hops_in_a_repeat": 19, "repeat_A": {"[-111]": 2.73, "[1-12]": 7.72}, "highest_hop": 3, "migration_barrier_eV": {"r²SCAN": 1.22, "PBEsol": 1.12, "RPBE": 1.12}}, "lowest_route_along_[1-12]": {"hops_in_a_repeat": 19, "repeat_A": {"[-111]": 2.73, "[1-12]": 7.72}, "highest_hop": 3, "migration_barrier_eV": {"r²SCAN": 1.22, "PBEsol": 1.12, "RPBE": 1.12}}}], "result": {"in the perfect crystal": {"carried_in_r²SCAN_by": "Mg in place of Mo, with one Mo vacancy", "activation_energy_eV": {"r²SCAN": 4.31, "PBEsol": 4.15, "RPBE": 3.87}}, "along [-111]": {"carried_in_r²SCAN_by": "Mg as an interstitial, or on a site beside an interstitial Mo atom", "activation_energy_eV": {"r²SCAN": 2.89, "PBEsol": 2.92, "RPBE": 2.71}}, "along [1-12]": {"carried_in_r²SCAN_by": "Mg as an interstitial, or on a site beside an interstitial Mo atom", "activation_energy_eV": {"r²SCAN": 2.89, "PBEsol": 2.92, "RPBE": 2.71}}, "segregation_energy_eV_negative_if_bound": {"r²SCAN": -0.69, "PBEsol": -0.57, "RPBE": -0.6}, "easiest_top_over_the_lowest_state_in_the_perfect_crystal_eV": {"r²SCAN": 2.2, "PBEsol": 2.35, "RPBE": 2.11}, "easiest_direction_less_the_perfect_crystal_eV": {"r²SCAN": -1.42, "PBEsol": -1.23, "RPBE": -1.16}, "agreement": "The methods agree on the sign. In r²SCAN, PBEsol and RPBE the activation energy is lower along the interface. They span 0.26 eV, or 18% of the largest.", "with_the_segregation_energy_counted": {"about": "That difference plus the segregation energy is the change in the activation energy of the flux of Mg, while it's dilute and in equilibrium with the perfect crystal. A strongly bound one soon fills its sites, and then gains less.", "easiest_direction_less_the_perfect_crystal_eV": {"r²SCAN": -2.12, "PBEsol": -1.8, "RPBE": -1.75}, "agreement": "The methods agree on the sign. In r²SCAN, PBEsol and RPBE that flux has a lower activation energy along the interface. They span 0.37 eV, or 17% of the largest."}, "log10_rates": {"about": "The common logarithm of (kT/h) exp(−E/kT), per second, with that activation energy as E. The prefactor is assumed, and entropies and correlation are left out, so it may be off by a few powers of ten.", "at_100_C": {"easiest direction": {"r²SCAN": -26.1, "PBEsol": -26.5, "RPBE": -23.7, "spread": 2.8}, "perfect crystal": {"r²SCAN": -45.3, "PBEsol": -43.2, "RPBE": -39.4, "spread": 5.9}}, "at_400_C": {"easiest direction": {"r²SCAN": -8.5, "PBEsol": -8.7, "RPBE": -7.1, "spread": 1.6}, "perfect crystal": {"r²SCAN": -19.1, "PBEsol": -17.9, "RPBE": -15.8, "spread": 3.3}}}}, "structures": {"of": "Mg as an interstitial, or on a site beside an interstitial Mo atom, at the interface, relaxed in r²SCAN", "cell_A": [[-2.7286, 7.7175, 0.0], [-10.9142, 0.0, 0.0], [0.1092, -0.5503, 23.1472]], "interface_at_z_A": 11.57, "symbols": "Si Si Si Si Si Si Si Si Si Si C C C C C C C C C C Mo Mo Mo Mo Mo Mo Mo Mo Mo Mo Mo Mo Si Si Si Si Si Si Si Si Si Si C C C C C C C C C C Si Si Si Si Si Si Si Si Si Si C C C C C C C C C C Si Si Si Si Si Si Si Si Si Si C C C C C C C C C C Mo Mo Mo Mo Mo Mo Mo Mo Mo Mo Mo Mo Mo Mo Mo Mo Mo Mo Mo Mo Mo Mo Mo Mo Mo Mo Mo Mo Mo Mo Mo Mo Mo Mo Mo Mo Mo Mo Mo Mo Mo Mo Mo Mo Mo Mo Mo Mo Mo Mo Mo Mo Mo Mo Mo Mo Mo Mo Mg", "lowest_form_A": [[2.73, -4.57, 20.08], [2.73, -1.49, 20.02], [5.46, -6.15, 20.09], [5.44, -3.02, 20.08], [8.15, -7.68, 20.03], [8.19, -4.57, 20.08], [8.18, -1.49, 20.02], [10.92, -6.15, 20.09], [10.9, -3.02, 20.08], [2.69, -7.68, 20.03], [3.64, -3.02, 20.58], [6.36, -7.69, 20.55], [6.38, -4.57, 20.77], [6.39, -1.48, 20.67], [9.07, -6.13, 20.8], [9.09, -3.02, 20.58], [11.82, -7.69, 20.55], [11.84, -4.57, 20.77], [0.93, -1.48, 20.67], [3.62, -6.13, 20.8], [1.3, -2.69, 22.59], [3.32, -7.82, 22.62], [2.3, -5.28, 22.69], [4.06, -2.7, 22.7], [6.01, -7.83, 22.69], [5.06, -5.27, 22.64], [6.76, -2.69, 22.59], [8.78, -7.82, 22.62], [7.76, -5.28, 22.69], [9.51, -2.7, 22.7], [11.47, -7.83, 22.69], [10.52, -5.27, 22.64], [2.73, -7.7, 12.58], [2.64, -4.61, 12.54], [2.76, -1.52, 12.6], [5.48, -6.16, 12.57], [5.42, -3.08, 12.53], [8.23, -7.69, 12.6], [8.17, -4.61, 12.56], [8.14, -1.57, 12.59], [10.93, -6.15, 12.59], [10.89, -3.04, 12.58], [3.64, -6.14, 13.15], [3.62, -3.09, 13.17], [6.4, -7.69, 13.19], [6.36, -4.61, 13.18], [6.35, -1.54, 13.2], [9.12, -6.14, 13.17], [9.08, -3.08, 13.22], [11.81, -7.73, 13.17], [11.8, -4.6, 13.25], [0.93, -1.5, 13.22], [0.92, -1.51, 15.09], [3.64, -6.14, 15.05], [3.63, -3.07, 15.06], [6.37, -7.68, 15.08], [6.36, -4.6, 15.07], [6.36, -1.53, 15.08], [9.1, -6.14, 15.07], [9.08, -3.07, 15.09], [11.82, -7.71, 15.07], [11.81, -4.61, 15.1], [4.56, -7.67, 15.67], [4.54, -4.6, 15.67], [4.55, -1.52, 15.67], [7.28, -6.14, 15.67], [7.27, -3.07, 15.68], [10.01, -7.69, 15.66], [10.0, -4.61, 15.7], [10.01, -1.52, 15.68], [12.73, -6.16, 15.67], [1.82, -3.06, 15.68], [1.82, -3.05, 17.56], [4.55, -7.67, 17.56], [4.54, -4.59, 17.57], [4.54, -1.51, 17.56], [7.27, -6.13, 17.57], [7.27, -3.06, 17.56], [10.01, -7.68, 17.55], [10.0, -4.59, 17.59], [10.0, -1.52, 17.57], [12.73, -6.14, 17.57], [2.72, -1.5, 18.13], [5.45, -6.12, 18.19], [5.47, -3.05, 18.18], [8.2, -7.68, 18.15], [8.18, -4.6, 18.19], [8.18, -1.51, 18.12], [10.9, -6.13, 18.19], [10.93, -3.06, 18.18], [2.75, -7.68, 18.16], [2.72, -4.61, 18.18], [11.27, -3.42, 1.69], [10.39, -0.84, 1.7], [12.22, -5.98, 1.66], [3.08, -3.43, 1.66], [2.17, -0.86, 1.7], [4.02, -6.0, 1.7], [5.81, -3.42, 1.69], [4.93, -0.84, 1.71], [6.76, -5.98, 1.67], [8.53, -3.43, 1.65], [7.62, -0.86, 1.7], [9.48, -6.0, 1.7], [10.36, -4.71, 3.87], [9.45, -2.12, 3.9], [11.26, -7.28, 3.9], [2.18, -4.7, 3.89], [1.27, -2.13, 3.88], [3.08, -7.27, 3.89], [4.91, -4.7, 3.89], [4.0, -2.12, 3.91], [5.81, -7.28, 3.92], [7.62, -4.71, 3.9], [6.73, -2.13, 3.9], [8.53, -7.27, 3.9], [9.43, -5.99, 6.11], [8.53, -3.42, 6.08], [7.6, -0.83, 6.09], [12.16, -5.98, 6.09], [11.26, -3.41, 6.08], [10.33, -0.82, 6.08], [3.97, -5.98, 6.12], [3.1, -3.4, 6.09], [2.17, -0.82, 6.09], [6.71, -5.98, 6.12], [5.79, -3.42, 6.12], [4.89, -0.84, 6.12], [8.48, -7.29, 8.41], [7.64, -4.72, 8.35], [6.73, -2.18, 8.32], [11.19, -7.24, 8.34], [10.28, -4.71, 8.24], [9.43, -2.09, 8.26], [2.99, -7.22, 8.33], [2.22, -4.63, 8.26], [1.27, -2.12, 8.17], [5.71, -7.21, 8.39], [4.87, -4.67, 8.36], [4.02, -2.03, 8.41], [8.64, -3.12, 10.48], [3.46, -3.14, 10.6], [6.18, -1.49, 10.62], [0.32, -3.42, 10.18], [6.68, -7.63, 10.67], [12.1, -8.22, 10.58], [9.24, -6.09, 10.58], [3.77, -6.02, 10.64], [6.29, -4.63, 10.62], [12.13, -5.67, 10.38], [1.4, -0.97, 10.51]], "top_of_the_easiest_route_A": [[2.73, -4.57, 20.08], [2.73, -1.49, 20.02], [5.46, -6.15, 20.09], [5.44, -3.02, 20.08], [8.15, -7.68, 20.03], [8.19, -4.57, 20.08], [8.18, -1.49, 20.02], [10.92, -6.15, 20.09], [10.9, -3.02, 20.08], [2.69, -7.68, 20.03], [3.64, -3.02, 20.58], [6.36, -7.69, 20.55], [6.38, -4.57, 20.77], [6.39, -1.48, 20.67], [9.07, -6.13, 20.8], [9.09, -3.02, 20.58], [11.82, -7.69, 20.55], [11.84, -4.57, 20.77], [0.93, -1.48, 20.67], [3.62, -6.13, 20.8], [1.3, -2.69, 22.59], [3.32, -7.82, 22.62], [2.3, -5.28, 22.69], [4.06, -2.7, 22.7], [6.01, -7.83, 22.69], [5.06, -5.27, 22.64], [6.76, -2.69, 22.59], [8.78, -7.82, 22.62], [7.76, -5.28, 22.69], [9.51, -2.7, 22.7], [11.47, -7.83, 22.69], [10.52, -5.27, 22.64], [2.54, -7.54, 12.59], [2.54, -4.47, 12.59], [2.54, -1.36, 12.5], [5.32, -6.04, 12.6], [5.26, -2.95, 12.58], [7.97, -7.56, 12.58], [8.0, -4.52, 12.58], [7.98, -1.38, 12.56], [10.75, -6.02, 12.56], [10.7, -2.9, 12.61], [3.48, -6.0, 13.19], [3.46, -2.92, 13.17], [6.2, -7.58, 13.24], [6.2, -4.49, 13.19], [6.17, -1.4, 13.21], [8.93, -6.04, 13.17], [8.9, -2.95, 13.19], [11.66, -7.56, 13.23], [11.64, -4.46, 13.19], [0.74, -1.36, 13.17], [0.79, -1.41, 15.06], [3.52, -6.04, 15.08], [3.51, -2.96, 15.06], [6.24, -7.6, 15.1], [6.24, -4.51, 15.08], [6.24, -1.43, 15.08], [8.98, -6.06, 15.07], [8.97, -2.98, 15.07], [11.71, -7.59, 15.09], [11.7, -4.5, 15.07], [4.43, -7.59, 15.67], [4.44, -4.5, 15.67], [4.44, -1.43, 15.69], [7.17, -6.06, 15.68], [7.17, -2.98, 15.67], [9.9, -7.6, 15.68], [9.89, -4.52, 15.67], [9.9, -1.43, 15.67], [12.63, -6.05, 15.68], [1.71, -2.97, 15.66], [1.75, -3.0, 17.56], [4.48, -7.63, 17.56], [4.48, -4.53, 17.58], [4.48, -1.46, 17.57], [7.2, -6.08, 17.58], [7.21, -3.0, 17.56], [9.94, -7.63, 17.56], [9.93, -4.54, 17.58], [9.94, -1.46, 17.56], [12.66, -6.08, 17.58], [2.66, -1.46, 18.13], [5.39, -6.08, 18.19], [5.42, -3.01, 18.18], [8.15, -7.63, 18.16], [8.12, -4.56, 18.18], [8.13, -1.47, 18.13], [10.85, -6.08, 18.19], [10.88, -3.01, 18.17], [2.69, -7.63, 18.16], [2.67, -4.56, 18.18], [11.32, -3.45, 1.7], [10.44, -0.88, 1.71], [12.26, -6.02, 1.67], [3.12, -3.47, 1.66], [2.22, -0.9, 1.69], [4.07, -6.04, 1.7], [5.86, -3.45, 1.69], [4.98, -0.88, 1.7], [6.8, -6.02, 1.67], [8.58, -3.47, 1.66], [7.68, -0.9, 1.69], [9.52, -6.04, 1.7], [10.46, -4.77, 3.89], [9.55, -2.2, 3.91], [11.37, -7.35, 3.9], [2.27, -4.77, 3.9], [1.37, -2.21, 3.89], [3.17, -7.34, 3.89], [4.99, -4.77, 3.89], [4.09, -2.2, 3.91], [5.9, -7.35, 3.9], [7.73, -4.78, 3.9], [6.83, -2.22, 3.88], [8.63, -7.35, 3.89], [9.55, -6.08, 6.11], [8.68, -3.52, 6.12], [7.75, -0.97, 6.05], [12.32, -6.08, 6.09], [11.4, -3.54, 6.12], [10.53, -0.96, 6.12], [4.11, -6.07, 6.13], [3.22, -3.52, 6.12], [2.28, -0.95, 6.06], [6.85, -6.06, 6.06], [5.94, -3.54, 6.13], [5.05, -0.97, 6.06], [8.69, -7.38, 8.28], [7.78, -4.82, 8.41], [6.89, -2.32, 8.3], [11.41, -7.4, 8.08], [10.51, -4.85, 8.4], [9.72, -2.28, 8.34], [3.3, -7.4, 8.42], [2.31, -4.83, 8.39], [1.48, -2.26, 8.4], [6.02, -7.41, 8.12], [5.03, -4.86, 8.44], [4.14, -2.28, 8.28], [8.95, -3.28, 10.6], [3.25, -2.99, 10.6], [8.02, -0.97, 10.13], [0.52, -1.35, 10.64], [5.86, -7.42, 10.48], [12.11, -6.76, 10.44], [9.01, -6.1, 10.6], [3.61, -5.91, 10.71], [6.23, -4.36, 10.68], [11.67, -4.24, 10.67], [5.42, -1.32, 10.49]]}, "notes_on_the_results": {"doubts": ["For Mg in place of Mo, with one Mo vacancy, at the interface: its highest hop along [-111] moves 3 atoms at once, by 7.8 Å in all, in a cell only 8.2 Å wide, so its barrier may depend on that width."]}, "run_times": ["search for forms and paths on the learned potential PET-MAD, 33 runs (127 to 151 atoms): 1 to 3,639 s each on 8 vCPUs (AMD EPYC, AMD EPYC 9755, Intel Xeon).", "search for forms and paths on the learned potential PET-MAD, 2 runs (149 to 151 atoms): 5,344 to 9,405 s each on 16 vCPUs (AMD EPYC 9755).", "force constants on the learned potential PET-MAD, from which DFT's optimiser starts, 34 runs (149 to 151 atoms): 45 to 395 s each on 8 vCPUs (AMD EPYC 9755).", "r²SCAN relaxations of forms, paths and saddles in the DFT code, 41 runs (149 to 151 atoms): 16 to 293 s each on one H100.", "r²SCAN single point, with a search for lower electronic states, in the DFT code, 26 runs (127 to 151 atoms): 32 to 51 s each on one H100.", "PBEsol stresses of the perfect crystal, for its lattice, in the DFT code (1 atoms): 5 s on 16 vCPUs (AMD EPYC).", "PBEsol single point, with a search for lower electronic states, in the DFT code, 11 runs (127 to 151 atoms): 20 to 27 s each on one H100.", "RPBE stresses of the perfect crystal, for its lattice, in the DFT code (1 atoms): 4 s on 16 vCPUs (AMD EPYC).", "RPBE single point, with a search for lower electronic states, in the DFT code, 11 runs (127 to 151 atoms): 17 to 22 s each on one H100.", "r²SCAN single point, with a search for lower electronic states, in the DFT code (150 atoms): 35 s on one H200.", "PBEsol single point, with a search for lower electronic states, in the DFT code, 2 runs (128 to 150 atoms): 23 to 24 s each on one H200.", "RPBE single point, with a search for lower electronic states, in the DFT code, 2 runs (128 to 150 atoms): 18 to 21 s each on one H200.", "r²SCAN relaxations of forms, paths and saddles in the DFT code, 5 runs (127 to 128 atoms): 361 to 1,379 s each on 8 vCPUs (AMD EPYC 9755).", "r²SCAN single point, with a search for lower electronic states, in the DFT code (128 atoms): 265 s on 16 vCPUs (AMD EPYC)."]}